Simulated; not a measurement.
{"interface": "Ru(0001) under a silica sheet that faces it with 4 hydroxyl groups", "series": ["Ru(0001) under sheets of methylated silica", "Metals under a silica sheet that faces them with 4 hydroxyl groups"], "model": "One (111) layer of cristobalite, Si8O12 in a cell, with four methyl groups on its far side, stands for a low-k film. It takes the lattice of a slab of four metal layers, of which two are held. A real film is amorphous, porous and thicker, and a deposited metal can react with it.", "method": "Plane-wave PAW calculations in the DFT code, at 0 K and with no zero-point energy, in a cell 30 Å high with a dipole correction, and a smooth cutoff centred on 570 eV. The structures were relaxed in r²SCAN+rVV10, with 3×3 k-points and 0.25 eV of Gaussian smearing. The values are single points on those, at that lattice. The functionals have 4×4 or 5×5 k-points and 0.2 eV of Gaussian smearing, extrapolated to none, and a search for lower electronic states. The RPA is on PBEsol's orbitals, without spin, on 3×3 k-points with 0.1 eV of Fermi–Dirac smearing and a screening cutoff of 200 eV.", "search": "The learned potential PET-MAD and D3 relaxed 96 random starts of the sheet on the metal, and 48 of the free one. r²SCAN+rVV10 then relaxed 5 and 4 of the low forms in which the sheet stayed whole, and the lowest of each counts. No reaction of the groups was searched for.", "known_errors": "With 2×2 k-points, or a screening cutoff of 150 eV, the RPA's values moved by up to 0.014 J/m² (4%) in three cases on Ru, and by up to 0.026 (14%) in two on Cu. Finer runs than ours didn't finish. With a methylated sheet raised by 4.5 Å, on Ru and on Cu, it gave within 0.003 J/m² of zero. In five cases another random search moved r²SCAN+rVV10's value by under 1% in four, and by 0.04 J/m² (14%) in one. One sheet lacks the dispersion of a thicker film's deeper layers, so its works are probably low.", "lab_check": "This sort has had no lab check, as a brief search found no measured work of adhesion on a low-k film. The nearest value that we have, compared after ours were known, is 0.8 J/m² for solid Cu on SiO2 at 500 °C (Furuya 1995, doi:10.1063/1.360604, from its abstract). For Cu under the hydroxylated sheet the RPA is 82% below that, and r²SCAN+rVV10 63%, though that silica's surface groups are unknown to us.", "doubts": ["Some of these results are doubtful; see the notes after them."], "result": {"quantity": "the work of adhesion, in J/m²", "about": "It's against the bare metal and the free sheet, each relaxed on that lattice. In each method the sheet was also raised rigidly by 0.2 and 0.5 Å, and the work is the largest on a parabola through those three points, within that range, so a rise of 0 means there or closer.", "values": {"r²SCAN+rVV10": 0.39, "r²SCAN": 0.143, "rev-vdW-DF2": 0.274, "RPBE+D4": 0.374, "RPA": 0.215}, "rise_of_the_sheet_A": {"r²SCAN+rVV10": 0.0, "r²SCAN": 0.06, "rev-vdW-DF2": 0.01, "RPBE+D4": 0.0, "RPA": 0.05}}, "r²SCAN+rVV10": {"area_A2": 81.9, "shortest_distance_to_the_metal_A": {"H": 2.42, "O": 2.24, "Si": 3.62}, "work_function_eV": {"bare": 5.14, "covered, which includes the sheet's own dipole": 3.26}, "free_sheets_vacuum_level_on_its_far_side_less_its_near_sides_eV": -1.22, "bader_charge_of_the_sheet_e": -0.2}, "structure": {"about": "Relaxed in r²SCAN+rVV10, in Å.", "cell": [[9.439, 2.336, 0.0], [-6.742, 7.007, 0.0], [0.0, 0.0, 30.0]], "atoms": ["Ru -1.348 -0.778 7.500", "Ru -2.697 0.000 9.626", "Ru -1.346 -0.770 11.749", "Ru -2.703 -0.001 13.840", "Ru -2.697 1.557 7.500", "Ru -4.045 2.336 9.626", "Ru -2.699 1.559 11.766", "Ru -4.054 2.352 13.810", "Ru -4.045 3.893 7.500", "Ru -5.394 4.671 9.626", "Ru -4.048 3.888 11.752", "Ru -5.388 4.668 13.806", "Ru -5.394 6.228 7.500", "Ru -6.742 7.007 9.626", "Ru -5.396 6.233 11.755", "Ru -6.727 6.990 13.790", "Ru 0.000 1.557 7.500", "Ru -1.348 2.336 9.626", "Ru 0.002 1.556 11.760", "Ru -1.366 2.355 13.791", "Ru -1.348 3.893 7.500", "Ru -2.697 4.671 9.626", "Ru -1.347 3.888 11.750", "Ru -2.703 4.674 13.800", "Ru -2.697 6.228 7.500", "Ru -4.045 7.007 9.626", "Ru -2.699 6.230 11.755", "Ru -4.034 6.989 13.805", "Ru 2.697 1.557 7.500", "Ru 1.348 2.336 9.626", "Ru 2.697 1.562 11.771", "Ru 1.345 2.327 13.870", "Ru 1.348 3.893 7.500", "Ru 0.000 4.671 9.626", "Ru 1.352 3.888 11.763", "Ru -0.000 4.703 13.792", "Ru 0.000 6.228 7.500", "Ru -1.348 7.007 9.626", "Ru -0.003 6.231 11.746", "Ru -1.369 6.982 13.796", "Ru 5.394 1.557 7.500", "Ru 4.045 2.336 9.626", "Ru 5.391 1.561 11.767", "Ru 4.040 2.337 13.802", "Ru 4.045 3.893 7.500", "Ru 2.697 4.671 9.626", "Ru 4.046 3.889 11.748", "Ru 2.698 4.685 13.805", "Ru 2.697 6.228 7.500", "Ru 1.348 7.007 9.626", "Ru 2.700 6.221 11.757", "Ru 1.372 6.989 13.776", "Si 2.404 6.455 17.998", "Si 1.826 9.277 18.992", "O 2.329 7.732 18.990", "O 3.917 6.157 17.520", "O 1.907 5.157 18.803", "O 1.394 6.807 16.764", "H 1.283 6.141 16.044", "C 2.134 9.997 20.656", "H 3.197 10.005 20.901", "H 1.767 11.025 20.701", "H 1.611 9.415 21.418", "Si -0.673 9.744 17.370", "Si -1.500 12.487 18.181", "O -0.889 11.331 17.196", "O 0.230 9.361 18.669", "O -2.117 9.066 17.581", "O 0.123 9.156 16.065", "H 0.613 8.320 16.246", "C -1.861 11.780 19.850", "H -0.937 11.453 20.331", "H -2.338 12.523 20.494", "H -2.529 10.920 19.776", "Si 7.825 7.209 17.997", "Si 6.710 10.043 18.230", "O 7.642 8.798 17.757", "O 8.813 6.876 19.242", "O 6.360 6.638 18.336", "O 8.540 6.479 16.730", "H 8.112 6.551 15.831", "C 6.677 10.116 20.074", "H 7.682 10.281 20.469", "H 6.028 10.920 20.427", "H 6.302 9.174 20.484", "Si 3.920 10.940 17.610", "Si 3.617 13.436 19.505", "O 3.960 11.982 18.858", "O 5.190 9.949 17.647", "O 2.574 10.065 17.780", "O 3.887 11.795 16.214", "H 3.204 12.501 16.279", "C 3.917 13.383 21.318", "H 3.748 14.369 21.755", "H 3.254 12.675 21.817", "H 4.947 13.092 21.535"]}, "notes_on_the_results": {"doubts": ["In RPBE+D4 the DFT code warned of dispersion_reference_change.", "In RPA the DFT code warned of large_rpa_mesh_correction."]}, "run_times": ["r²SCAN+rVV10 relaxation of a bulk crystal, in the DFT code (2 atoms): 13 s on 8 vCPUs (AMD EPYC).", "r²SCAN+rVV10 relaxation, in the DFT code, 9 runs (44 to 96 atoms): 11 to 36 s each on one H200.", "relaxations with the learned potential PET-MAD and D3, and not DFT, 2 runs (44 to 96 atoms): 244 to 990 s each on 16 vCPUs (AMD EPYC).", "r²SCAN+rVV10 relaxation, in the DFT code (96 atoms): 28 s on one H100.", "r²SCAN+rVV10 single point, in the DFT code, 6 runs (44 to 96 atoms): 10 to 61 s each on one H200.", "r²SCAN single point, in the DFT code, 5 runs (44 to 96 atoms): 15 to 52 s each on one H200.", "rev-vdW-DF2 single point, in the DFT code, 5 runs (44 to 96 atoms): 12 to 33 s each on one H200.", "RPBE+D4 single point, in the DFT code, 2 runs (44 to 96 atoms): 11 to 28 s each on one H100.", "RPBE+D4 single point, in the DFT code, 3 runs (52 to 96 atoms): 21 to 27 s each on one H200.", "RPA@PBEsol single point, in the DFT code, 5 runs (44 to 96 atoms): 77 to 449 s each on one H200."]}